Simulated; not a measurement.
{"formula": "CaLa2Au3", "space_group": "P4/mmm", "property": "Bader charges", "method": {"name": "r²SCAN, with Bader's analysis of the density", "program": "our DFT code", "known_error": "In our tests on over 100 crystals, our DFT code's and VASP's mean charges of an element differed by 0.01 e in the median, and by about 0.3 e at most, in perchlorates, where our DFT code's match a calculation with all the electrons."}, "notes": ["A Bader charge is not an oxidation state: in a salt it's usually smaller, and in an alloy it also counts how the atoms share the space.", "Our own script averages the atoms' charges, and gives any maximum of the density on a bond between two like atoms of a non-metal or metalloid to those atoms.", "Electrons between the atoms, as in an electride, count as an atom's unless the density has a maximum there.", "The values leave out spin–orbit coupling."], "structure": {"cell": {"a": 3.723, "c": 11.215}, "sites": [["Ca", "1a", 0, 0, 0], ["La", "2g", 0, 0, 0.3272], ["Au", "1d", 0.5, 0.5, 0.5], ["Au", "2h", 0.5, 0.5, 0.1657]], "relaxed_in": "r²SCAN", "starting_structure": "a calculated one from the Alexandria database"}, "values": {"mean_charges_e": {"Ca": 1.4, "La": 1.5, "Au": -1.47}, "mean_basin_volumes_Å3": {"Ca": 14.6, "La": 22.3, "Au": 32.1}}, "ground_state": {"method": "r²SCAN", "program": "our DFT code", "energy_above_hull_meV_per_atom": 55, "magnetic_order": "none"}, "run_times": {"this_property": ["Our DFT code, r²SCAN single point with Bader charges (6 atoms, 588 k-points): 13 s on 4 vCPUs (AMD EPYC)."]}}